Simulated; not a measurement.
{"formula": "LaNiAgSn2", "space_group": "P4/nmm", "property": "orbital make-up of the electronic states", "method": {"name": "r²SCAN, with Löwdin's projections of the states", "program": "our DFT code", "known_error": "In our tests on 61 crystals, our DFT code and VASP agreed within 0.05 eV on a centre and 1 point on a share nine times in ten, but another choice of orbitals often changes a share by 10 to 60% of itself, and typically moves a centre by 0.1 eV, or by 0.3 for an early metal's d and 0.7 for a metal's p."}, "notes": ["Our DFT code projects the states on free atoms' orbitals, made orthogonal by Löwdin's method, and our own script averages over energy, so counts and shares are approximate.", "A shell's centre is the mean energy of the middle 80% of its filled states, over all its element's atoms, and its marks are the means around their 10% and 90% points. Its count includes its share of the bonds, so a formally empty shell has one too.", "Energies are from the Fermi level, and states are counted down to −12 eV, or −17 for La 5d, Sn 5s and Sn 5p. A shell may have gaps between its marks, so its centre is a mean and needn't be a level. Weight in a distant band can pull a mark far out, and the centre too.", "Densities of states are of both spins, and are converged to about 5%, except beside narrow peaks and in dips. Those at the Fermi level are averaged over about 0.1 eV, so beside a steep edge they take in its tail.", "The rest of the states lies in shells that aren't named, such as most elements' outer s, or in no orbital, as between the atoms. Most metals' empty p shells aren't projected on, so their neighbours' counts and shares take in part of that weight.", "The d shell of La is wide enough to take in part of the neighbours' states, so its weight in the filled states and at the Fermi level can be too high.", "The f shell of La is empty in the free atom, so its count is mixed in from other states, and its weight in the filled states and at the Fermi level depends much on the projection.", "These states are calculated without spin–orbit coupling, which would split Sn 5p."], "structure": {"origin_choice": 2, "cell": {"a": 4.541, "c": 10.727}, "sites": [["La", "2c", 0.25, 0.25, 0.2585], ["Ni", "2c", 0.25, 0.25, 0.6124], ["Ag", "2a", 0.75, 0.25, 0], ["Sn", "2b", 0.75, 0.25, 0.5], ["Sn", "2c", 0.25, 0.25, 0.8451]], "relaxed_in": "r²SCAN", "starting_structure": "a calculated one from the Open Quantum Materials Database"}, "values": {"filled_shells": {"La 5d": {"electrons_per_atom": 2.2, "centre_eV": -2.25, "lower_mark_eV": -6.9, "upper_mark_eV": -0.4}, "La 4f": {"electrons_per_atom": 0.2, "centre_eV": -1.52, "lower_mark_eV": -4.8, "upper_mark_eV": -0.2}, "Ni 3d": {"electrons_per_atom": 8.9, "centre_eV": -1.93, "lower_mark_eV": -3.0, "upper_mark_eV": -1.0}, "Ag 4d": {"electrons_per_atom": 9.8, "centre_eV": -5.01, "lower_mark_eV": -5.6, "upper_mark_eV": -4.1}, "Sn 5s": {"electrons_per_atom": 1.4, "centre_eV": -7.63, "lower_mark_eV": -9.4, "upper_mark_eV": -3.3}, "Sn 5p": {"electrons_per_atom": 2.9, "centre_eV": -2.72, "lower_mark_eV": -5.9, "upper_mark_eV": -0.7}}, "states_at_the_fermi_level_per_eV_per_atom": 0.38, "mean_states_per_eV_per_atom_in_ranges_from_the_fermi_level": {"−1.5 to 0 eV": 0.73, "−0.3 to 0 eV": 0.42, "0 to 0.3 eV": 0.4, "0 to 1.5 eV": 0.35}, "shares_at_the_fermi_level_percent": {"Sn 5p": 33, "La 5d": 27, "Ni 3d": 22, "La 4f": 5, "Sn 5s": 4, "Ag 4d": 3, "the rest": 7}, "states_at_the_fermi_level_per_eV_per_atom_of_its_element": {"La 5d": 0.52, "La 4f": 0.088, "Ni 3d": 0.43, "Ag 4d": 0.055, "Sn 5s": 0.037, "Sn 5p": 0.31}}, "ground_state": {"method": "r²SCAN", "program": "our DFT code", "energy_above_hull_meV_per_atom": 0, "magnetic_order": "none"}, "notes_on_the_results": {"notes": ["Within 1.5 eV of the Fermi level the density of states, per eV and atom and averaged over about 0.1 eV, is highest (1.18) at −1.25 eV. It stays above half of that from −2.88 to −0.63 eV, which reaches beyond those 1.5 eV. Within 1.5 eV of the Fermi level it is lowest (0.26) at +1.00 eV."]}, "run_times": {"this_property": ["Our DFT code, r²SCAN single point with density of states (10 atoms, 256 k-points, 1,350-point k-mesh for the density of states): 18 s on 16 vCPUs (AMD EPYC)."]}}